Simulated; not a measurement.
{"series": "Hyperfine couplings: single H atoms in oxygen vacancies in amorphous InGaZnO₄", "what_changes": "the rate at which its melt was cooled, of whose effect the cells' later ageing undoes a part", "about": "These values are gathered from the members' own records, and the series may have further members that aren't given here. A pair of members is compared in the methods that have both. The methods disagree on it if two put it in opposite orders, each by more than any stated margin, and it's otherwise too close to tell if one is within that margin. Signs are counted likewise. A percentage is null where the mean size is within the margin. Agreement between methods doesn't show that they're right.", "quantities": [{"quantity": "the mean over a film of the standard deviation of the whole ESR pattern at charge 0 (with one electron trapped on metals), in mT", "methods_and_checks": ["Plane-wave PAW DFT in VASP 6.6.1, with the potentials In_d, Ga_d_GW, Zn, O and H, at 450 eV, in a periodic amorphous cell of about 72 metal atoms, made self-consistent at the one k-point (¼, ¼, ¼). Each run begins with a rough one in PBEsol, which in a charged cell gives a BRMIX warning, as it starts from neutral atoms. Every run is a single point at a structure that r²SCAN relaxed in our DFT code, in a cell that a learned potential had quenched. A defect's structure is a minimum from a search about one site. It needn't be the lowest there, nor its charge the stable one. The cell has one defect for about 100 O, and a uniform background cancels any charge. Its O are matched to the perfect film's by the least movement, which also names any vacant site, and a distance from the defect is from the nearest of that site and its H. r²SCAN and LAK are meta-GGAs, and HSE06 is a screened hybrid. A hyperfine coupling, as ESR or ENDOR sees it, is between the cell's one unpaired electron and a nucleus, with the atoms at rest, scalar relativity and no spin–orbit coupling. It has an isotropic (Fermi contact) part and a dipolar one, and its principal values include both. The core's polarisation is included for O, and left out for the metals. The nuclear g-factors are 5.586 for ¹H, −0.758 for ¹⁷O, 1.231 for ¹¹⁵In, 1.344 for ⁶⁹Ga and 0.350 for ⁶⁷Zn, from PySCF's table. An atom's spin is that within its own sphere, so the atoms' spins add up to less than one, and H's small sphere holds only about 37% of a neutral H atom's. The spread is the share of the atoms over which the spin lies, by the participation ratio of their spins' sizes. The pattern's standard deviation is that in field of all the ESR lines together, resolved splittings included, from the couplings of all the cell's In, Ga and H, taken as those isotopes, over all directions, at a g of 2 and in a much greater field. It isn't one line's width, and where one nucleus gives most of it, ESR may see separate lines. In, Ga and Zn count as bonded to O within 2.65, 2.35 and 2.5 Å, and to H within 2.45, 2.2 and 2.25, and H to O within 1.3. Such a form is almost never the stable one, and many sites have none. Of about 2,100, 99% lay over the mean of the two neighbouring charges in HSE06, and a neutral H atom by 1.7 to 3.2 eV. In eight small radicals in r²SCAN, each element's largest principal values were on average within 3% of those of PySCF with all electrons. In another, whose spin lies in a p orbital of O, r²SCAN's isotropic part there was 50% too large, and HSE06's 4%. At a Zn with spin in its d shell, the core's term that is left out can exceed the isotropic coupling. In six defects' cells in r²SCAN, four k-points moved the largest isotropic coupling by at most 3%, though in three the gap closed, so a larger cell, which wasn't tried, might not hold the electron so. LAK's and HSE06's values are at r²SCAN's structure, and would differ at their own. No second code has repeated a film. Against the largest principal values at ten nuclei, of interstitial Zn in ZnSe, H in CaF₂, muonium in MgO and the radicals ZnH, GaO and InO, HSE06's median miss was 5%, with eight within 30%, which passes our bars of 15% and three quarters. r²SCAN's was 5%, and LAK's 6%. But the only Ga and In among them, in GaO and InO, were 46 and 68% too small in HSE06, 30 and 44% in r²SCAN, and 10 and 12% in LAK. We found no measured coupling of a vacancy, or in a film. Sites with no such form, which can be most of them, give no value. Two sites that lead to one form count once, and a quantity is over those that have it in all its methods. The methods share their atoms, so they can agree on a difference that is only the sample's scatter."], "members": [{"member": "cooled at 3 K/ps", "note": "Over 13 values, with a standard error of about 52.5. In 3, the form lies over another that a wider search found at its site. In 10, the form is shallow in r²SCAN, and may ionise in a larger cell. In 1, the form is a separate and much higher structure. In 1, the form relaxes to another structure in HSE06.", "r²SCAN": 212.5, "LAK": 213.0, "HSE06": 224.6}, {"member": "cooled at 10 K/ps", "note": "Over 34 values, with a standard error of about 41.7. In 13, the form lies over another that a wider search found at its site. In 4, the form relaxes to another structure in HSE06. In 24, the form is shallow in r²SCAN, and may ionise in a larger cell. In 5, the form is a separate and much higher structure. In 1, the form relaxes to another structure in HSE06, and ionises.", "r²SCAN": 314.1, "LAK": 324.6, "HSE06": 339.9}, {"member": "cooled at 270 K/ps", "note": "Over 21 values, with a standard error of about 49.9. In 6, the form lies over another that a wider search found at its site. In 1, the form is a separate and much higher structure. In 3, the form relaxes to another structure in HSE06. In 10, the form is shallow in r²SCAN, and may ionise in a larger cell.", "r²SCAN": 430.8, "LAK": 446.4, "HSE06": 459.9}], "agreement": {"margin": 74.3, "all methods": {"on_each_member's_sign": {"agree": 3, "disagree": 0}, "on_each_pair's_order": {"agree": 3, "disagree": 0}}, "LAK against r²SCAN": {"on_each_member's_sign": {"agree": 3, "disagree": 0}, "on_each_pair's_order": {"agree": 3, "disagree": 0}, "mean_difference": 8.87, "mean_absolute_difference_as_percent_of_the_mean_size": 2.8, "mean_absolute_difference_in_changes_between_members_as_percent_of_their_mean_size": 6.9}, "HSE06 against r²SCAN": {"on_each_member's_sign": {"agree": 3, "disagree": 0}, "on_each_pair's_order": {"agree": 3, "disagree": 0}, "mean_difference": 22.3, "mean_absolute_difference_as_percent_of_the_mean_size": 7.0, "mean_absolute_difference_in_changes_between_members_as_percent_of_their_mean_size": 7.8}}}, {"quantity": "the mean over a film of ¹H's isotropic coupling at an H that isn't a hydroxyl's at charge 0 (with one electron trapped on metals), in MHz", "methods_and_checks": ["Plane-wave PAW DFT in VASP 6.6.1, with the potentials In_d, Ga_d_GW, Zn, O and H, at 450 eV, in a periodic amorphous cell of about 72 metal atoms, made self-consistent at the one k-point (¼, ¼, ¼). Each run begins with a rough one in PBEsol, which in a charged cell gives a BRMIX warning, as it starts from neutral atoms. Every run is a single point at a structure that r²SCAN relaxed in our DFT code, in a cell that a learned potential had quenched. A defect's structure is a minimum from a search about one site. It needn't be the lowest there, nor its charge the stable one. The cell has one defect for about 100 O, and a uniform background cancels any charge. Its O are matched to the perfect film's by the least movement, which also names any vacant site, and a distance from the defect is from the nearest of that site and its H. r²SCAN and LAK are meta-GGAs, and HSE06 is a screened hybrid. A hyperfine coupling, as ESR or ENDOR sees it, is between the cell's one unpaired electron and a nucleus, with the atoms at rest, scalar relativity and no spin–orbit coupling. It has an isotropic (Fermi contact) part and a dipolar one, and its principal values include both. The core's polarisation is included for O, and left out for the metals. The nuclear g-factors are 5.586 for ¹H, −0.758 for ¹⁷O, 1.231 for ¹¹⁵In, 1.344 for ⁶⁹Ga and 0.350 for ⁶⁷Zn, from PySCF's table. An atom's spin is that within its own sphere, so the atoms' spins add up to less than one, and H's small sphere holds only about 37% of a neutral H atom's. The spread is the share of the atoms over which the spin lies, by the participation ratio of their spins' sizes. The pattern's standard deviation is that in field of all the ESR lines together, resolved splittings included, from the couplings of all the cell's In, Ga and H, taken as those isotopes, over all directions, at a g of 2 and in a much greater field. It isn't one line's width, and where one nucleus gives most of it, ESR may see separate lines. In, Ga and Zn count as bonded to O within 2.65, 2.35 and 2.5 Å, and to H within 2.45, 2.2 and 2.25, and H to O within 1.3. Such a form is almost never the stable one, and many sites have none. Of about 2,100, 99% lay over the mean of the two neighbouring charges in HSE06, and a neutral H atom by 1.7 to 3.2 eV. In eight small radicals in r²SCAN, each element's largest principal values were on average within 3% of those of PySCF with all electrons. In another, whose spin lies in a p orbital of O, r²SCAN's isotropic part there was 50% too large, and HSE06's 4%. At a Zn with spin in its d shell, the core's term that is left out can exceed the isotropic coupling. In six defects' cells in r²SCAN, four k-points moved the largest isotropic coupling by at most 3%, though in three the gap closed, so a larger cell, which wasn't tried, might not hold the electron so. LAK's and HSE06's values are at r²SCAN's structure, and would differ at their own. No second code has repeated a film. Against the largest principal values at ten nuclei, of interstitial Zn in ZnSe, H in CaF₂, muonium in MgO and the radicals ZnH, GaO and InO, HSE06's median miss was 5%, with eight within 30%, which passes our bars of 15% and three quarters. r²SCAN's was 5%, and LAK's 6%. But the only Ga and In among them, in GaO and InO, were 46 and 68% too small in HSE06, 30 and 44% in r²SCAN, and 10 and 12% in LAK. We found no measured coupling of a vacancy, or in a film. Sites with no such form, which can be most of them, give no value. Two sites that lead to one form count once, and a quantity is over those that have it in all its methods. The methods share their atoms, so they can agree on a difference that is only the sample's scatter."], "members": [{"member": "cooled at 3 K/ps", "note": "Over 13 values, with a standard error of about 17. In 3, the form lies over another that a wider search found at its site. In 10, the form is shallow in r²SCAN, and may ionise in a larger cell. In 1, the form is a separate and much higher structure. In 1, the form relaxes to another structure in HSE06.", "r²SCAN": 80.0, "LAK": 75.0, "HSE06": 72.0}, {"member": "cooled at 10 K/ps", "note": "Over 34 values, with a standard error of about 13. In 13, the form lies over another that a wider search found at its site. In 4, the form relaxes to another structure in HSE06. In 24, the form is shallow in r²SCAN, and may ionise in a larger cell. In 5, the form is a separate and much higher structure. In 1, the form relaxes to another structure in HSE06, and ionises.", "r²SCAN": 78.0, "LAK": 72.0, "HSE06": 70.0}, {"member": "cooled at 270 K/ps", "note": "Over 21 values, with a standard error of about 13. In 6, the form lies over another that a wider search found at its site. In 1, the form is a separate and much higher structure. In 3, the form relaxes to another structure in HSE06. In 10, the form is shallow in r²SCAN, and may ionise in a larger cell.", "r²SCAN": 49.0, "LAK": 46.0, "HSE06": 44.0}], "agreement": {"margin": 24.0, "all methods": {"on_each_member's_sign": {"agree": 3, "disagree": 0}, "on_each_pair's_order": {"agree": 2, "disagree": 0, "too_close_to_tell": 1}}, "LAK against r²SCAN": {"on_each_member's_sign": {"agree": 3, "disagree": 0}, "on_each_pair's_order": {"agree": 2, "disagree": 0, "too_close_to_tell": 1}, "mean_difference": -4.67, "mean_absolute_difference_as_percent_of_the_mean_size": 6.8, "mean_absolute_difference_in_changes_between_members_as_percent_of_their_mean_size": null}, "HSE06 against r²SCAN": {"on_each_member's_sign": {"agree": 3, "disagree": 0}, "on_each_pair's_order": {"agree": 2, "disagree": 0, "too_close_to_tell": 1}, "mean_difference": -7.0, "mean_absolute_difference_as_percent_of_the_mean_size": 10.1, "mean_absolute_difference_in_changes_between_members_as_percent_of_their_mean_size": null}}}, {"quantity": "the mean over a film of ¹¹⁵In's isotropic coupling at the metal with the most spin at charge 0 (with one electron trapped on metals), in MHz", "methods_and_checks": ["Plane-wave PAW DFT in VASP 6.6.1, with the potentials In_d, Ga_d_GW, Zn, O and H, at 450 eV, in a periodic amorphous cell of about 72 metal atoms, made self-consistent at the one k-point (¼, ¼, ¼). Each run begins with a rough one in PBEsol, which in a charged cell gives a BRMIX warning, as it starts from neutral atoms. Every run is a single point at a structure that r²SCAN relaxed in our DFT code, in a cell that a learned potential had quenched. A defect's structure is a minimum from a search about one site. It needn't be the lowest there, nor its charge the stable one. The cell has one defect for about 100 O, and a uniform background cancels any charge. Its O are matched to the perfect film's by the least movement, which also names any vacant site, and a distance from the defect is from the nearest of that site and its H. r²SCAN and LAK are meta-GGAs, and HSE06 is a screened hybrid. A hyperfine coupling, as ESR or ENDOR sees it, is between the cell's one unpaired electron and a nucleus, with the atoms at rest, scalar relativity and no spin–orbit coupling. It has an isotropic (Fermi contact) part and a dipolar one, and its principal values include both. The core's polarisation is included for O, and left out for the metals. The nuclear g-factors are 5.586 for ¹H, −0.758 for ¹⁷O, 1.231 for ¹¹⁵In, 1.344 for ⁶⁹Ga and 0.350 for ⁶⁷Zn, from PySCF's table. An atom's spin is that within its own sphere, so the atoms' spins add up to less than one, and H's small sphere holds only about 37% of a neutral H atom's. The spread is the share of the atoms over which the spin lies, by the participation ratio of their spins' sizes. The pattern's standard deviation is that in field of all the ESR lines together, resolved splittings included, from the couplings of all the cell's In, Ga and H, taken as those isotopes, over all directions, at a g of 2 and in a much greater field. It isn't one line's width, and where one nucleus gives most of it, ESR may see separate lines. In, Ga and Zn count as bonded to O within 2.65, 2.35 and 2.5 Å, and to H within 2.45, 2.2 and 2.25, and H to O within 1.3. Such a form is almost never the stable one, and many sites have none. Of about 2,100, 99% lay over the mean of the two neighbouring charges in HSE06, and a neutral H atom by 1.7 to 3.2 eV. In eight small radicals in r²SCAN, each element's largest principal values were on average within 3% of those of PySCF with all electrons. In another, whose spin lies in a p orbital of O, r²SCAN's isotropic part there was 50% too large, and HSE06's 4%. At a Zn with spin in its d shell, the core's term that is left out can exceed the isotropic coupling. In six defects' cells in r²SCAN, four k-points moved the largest isotropic coupling by at most 3%, though in three the gap closed, so a larger cell, which wasn't tried, might not hold the electron so. LAK's and HSE06's values are at r²SCAN's structure, and would differ at their own. No second code has repeated a film. Against the largest principal values at ten nuclei, of interstitial Zn in ZnSe, H in CaF₂, muonium in MgO and the radicals ZnH, GaO and InO, HSE06's median miss was 5%, with eight within 30%, which passes our bars of 15% and three quarters. r²SCAN's was 5%, and LAK's 6%. But the only Ga and In among them, in GaO and InO, were 46 and 68% too small in HSE06, 30 and 44% in r²SCAN, and 10 and 12% in LAK. We found no measured coupling of a vacancy, or in a film. Sites with no such form, which can be most of them, give no value. Two sites that lead to one form count once, and a quantity is over those that have it in all its methods. The methods share their atoms, so they can agree on a difference that is only the sample's scatter."], "members": [{"member": "cooled at 3 K/ps", "note": "Over 6 values, with a standard error of about 940. In 5, the form is shallow in r²SCAN, and may ionise in a larger cell. In 1, the form relaxes to another structure in HSE06. In 1, the form lies over another that a wider search found at its site.", "r²SCAN": 3018.0, "LAK": 3068.0, "HSE06": 3207.0}, {"member": "cooled at 10 K/ps", "note": "Over 21 values, with a standard error of about 419. In 16, the form is shallow in r²SCAN, and may ionise in a larger cell. In 8, the form lies over another that a wider search found at its site. In 3, the form is a separate and much higher structure. In 3, the form relaxes to another structure in HSE06. In 1, the form relaxes to another structure in HSE06, and ionises.", "r²SCAN": 4369.0, "LAK": 4527.0, "HSE06": 4753.0}, {"member": "cooled at 270 K/ps", "note": "Over 15 values, with a standard error of about 370. In 5, the form lies over another that a wider search found at its site. In 1, the form is a separate and much higher structure. In 3, the form relaxes to another structure in HSE06. In 6, the form is shallow in r²SCAN, and may ionise in a larger cell.", "r²SCAN": 5285.0, "LAK": 5506.0, "HSE06": 5640.0}], "agreement": {"margin": 1330.0, "all methods": {"on_each_member's_sign": {"agree": 3, "disagree": 0}, "on_each_pair's_order": {"agree": 2, "disagree": 0, "too_close_to_tell": 1}}, "LAK against r²SCAN": {"on_each_member's_sign": {"agree": 3, "disagree": 0}, "on_each_pair's_order": {"agree": 2, "disagree": 0, "too_close_to_tell": 1}, "mean_difference": 143.0, "mean_absolute_difference_as_percent_of_the_mean_size": 3.4, "mean_absolute_difference_in_changes_between_members_as_percent_of_their_mean_size": 7.5}, "HSE06 against r²SCAN": {"on_each_member's_sign": {"agree": 3, "disagree": 0}, "on_each_pair's_order": {"agree": 2, "disagree": 0, "too_close_to_tell": 1}, "mean_difference": 309.0, "mean_absolute_difference_as_percent_of_the_mean_size": 7.3, "mean_absolute_difference_in_changes_between_members_as_percent_of_their_mean_size": 8.6}}}, {"quantity": "the mean over a film of ⁶⁹Ga's isotropic coupling at the metal with the most spin at charge 0 (with one electron trapped on metals), in MHz", "methods_and_checks": ["Plane-wave PAW DFT in VASP 6.6.1, with the potentials In_d, Ga_d_GW, Zn, O and H, at 450 eV, in a periodic amorphous cell of about 72 metal atoms, made self-consistent at the one k-point (¼, ¼, ¼). Each run begins with a rough one in PBEsol, which in a charged cell gives a BRMIX warning, as it starts from neutral atoms. Every run is a single point at a structure that r²SCAN relaxed in our DFT code, in a cell that a learned potential had quenched. A defect's structure is a minimum from a search about one site. It needn't be the lowest there, nor its charge the stable one. The cell has one defect for about 100 O, and a uniform background cancels any charge. Its O are matched to the perfect film's by the least movement, which also names any vacant site, and a distance from the defect is from the nearest of that site and its H. r²SCAN and LAK are meta-GGAs, and HSE06 is a screened hybrid. A hyperfine coupling, as ESR or ENDOR sees it, is between the cell's one unpaired electron and a nucleus, with the atoms at rest, scalar relativity and no spin–orbit coupling. It has an isotropic (Fermi contact) part and a dipolar one, and its principal values include both. The core's polarisation is included for O, and left out for the metals. The nuclear g-factors are 5.586 for ¹H, −0.758 for ¹⁷O, 1.231 for ¹¹⁵In, 1.344 for ⁶⁹Ga and 0.350 for ⁶⁷Zn, from PySCF's table. An atom's spin is that within its own sphere, so the atoms' spins add up to less than one, and H's small sphere holds only about 37% of a neutral H atom's. The spread is the share of the atoms over which the spin lies, by the participation ratio of their spins' sizes. The pattern's standard deviation is that in field of all the ESR lines together, resolved splittings included, from the couplings of all the cell's In, Ga and H, taken as those isotopes, over all directions, at a g of 2 and in a much greater field. It isn't one line's width, and where one nucleus gives most of it, ESR may see separate lines. In, Ga and Zn count as bonded to O within 2.65, 2.35 and 2.5 Å, and to H within 2.45, 2.2 and 2.25, and H to O within 1.3. Such a form is almost never the stable one, and many sites have none. Of about 2,100, 99% lay over the mean of the two neighbouring charges in HSE06, and a neutral H atom by 1.7 to 3.2 eV. In eight small radicals in r²SCAN, each element's largest principal values were on average within 3% of those of PySCF with all electrons. In another, whose spin lies in a p orbital of O, r²SCAN's isotropic part there was 50% too large, and HSE06's 4%. At a Zn with spin in its d shell, the core's term that is left out can exceed the isotropic coupling. In six defects' cells in r²SCAN, four k-points moved the largest isotropic coupling by at most 3%, though in three the gap closed, so a larger cell, which wasn't tried, might not hold the electron so. LAK's and HSE06's values are at r²SCAN's structure, and would differ at their own. No second code has repeated a film. Against the largest principal values at ten nuclei, of interstitial Zn in ZnSe, H in CaF₂, muonium in MgO and the radicals ZnH, GaO and InO, HSE06's median miss was 5%, with eight within 30%, which passes our bars of 15% and three quarters. r²SCAN's was 5%, and LAK's 6%. But the only Ga and In among them, in GaO and InO, were 46 and 68% too small in HSE06, 30 and 44% in r²SCAN, and 10 and 12% in LAK. We found no measured coupling of a vacancy, or in a film. Sites with no such form, which can be most of them, give no value. Two sites that lead to one form count once, and a quantity is over those that have it in all its methods. The methods share their atoms, so they can agree on a difference that is only the sample's scatter."], "members": [{"member": "cooled at 3 K/ps", "note": "Over 7 values, with a standard error of about 375. In 2, the form lies over another that a wider search found at its site. In 5, the form is shallow in r²SCAN, and may ionise in a larger cell. In 1, the form is a separate and much higher structure.", "r²SCAN": 1847.0, "LAK": 1959.0, "HSE06": 1908.0}, {"member": "cooled at 10 K/ps", "note": "Over 9 values, with a standard error of about 281. In 2, the form lies over another that a wider search found at its site. In 1, the form relaxes to another structure in HSE06. In 7, the form is shallow in r²SCAN, and may ionise in a larger cell. In 1, the form is a separate and much higher structure.", "r²SCAN": 2448.0, "LAK": 2609.0, "HSE06": 2558.0}, {"member": "cooled at 270 K/ps", "note": "Over 5 values, with a standard error of about 571. In 4, the form is shallow in r²SCAN, and may ionise in a larger cell. In 1, the form lies over another that a wider search found at its site.", "r²SCAN": 1906.0, "LAK": 2021.0, "HSE06": 1959.0}], "agreement": {"margin": 808.0, "all methods": {"on_each_member's_sign": {"agree": 3, "disagree": 0}, "on_each_pair's_order": {"agree": 0, "disagree": 0, "too_close_to_tell": 3}}, "LAK against r²SCAN": {"on_each_member's_sign": {"agree": 3, "disagree": 0}, "on_each_pair's_order": {"agree": 0, "disagree": 0, "too_close_to_tell": 3}, "mean_difference": 129.0, "mean_absolute_difference_as_percent_of_the_mean_size": 6.3, "mean_absolute_difference_in_changes_between_members_as_percent_of_their_mean_size": null}, "HSE06 against r²SCAN": {"on_each_member's_sign": {"agree": 3, "disagree": 0}, "on_each_pair's_order": {"agree": 0, "disagree": 0, "too_close_to_tell": 3}, "mean_difference": 74.7, "mean_absolute_difference_as_percent_of_the_mean_size": 3.6, "mean_absolute_difference_in_changes_between_members_as_percent_of_their_mean_size": null}}}]}